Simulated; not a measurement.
{"formula": "Ta5Nb2", "space_group": "I4/mmm", "property": "relaxed structure and formation energy", "method": {"name": "r²SCAN", "program": "dft", "known_error": "On alloys and other crystals with few anions or none in our tests, it missed measured formation enthalpies by 0.05 eV per atom and volumes by 1.5% on average. Its competing phases and elements may have used one too. Put on one zero, their energies agreed within 0.13 meV per atom in nine of ten, but about one magnetic run in fifty ended in another state."}, "notes": ["A learned potential took the relaxation's first steps, and DFT finished it. No distortion of lower symmetry was looked for, except any that an order of spins or orbitals brings, so the crystal may be unstable against one.", "The values with spin–orbit coupling rest on a further run, with no atom moved. All the others leave it out.", "The hull is built from a list of measured and predicted phases of these elements, in the same method. Most of those were relaxed by a learned potential and then loosely by DFT, which in a few left the potential's cell as it was.", "In our tests the cohesive energies of 22 transition metals missed by 0.4 eV per atom on average, and a compound carries its elements' errors in proportion.", "The states at the Fermi level are averaged over about 0.1 eV.", "A label such as Ta1 counts that element's sites, in the structure's order.", "The formation energy is relative to bcc Ta and bcc Nb.", "Our list of phases has no other structure of this formula, so none was compared."], "structure": {"cell": {"a": 3.306, "c": 23.092}, "sites": [["Ta", "2a", 0, 0, 0], ["Ta", "4e", 0, 0, 0.1432], ["Ta", "4e", 0, 0, 0.4286], ["Nb", "4e", 0, 0, 0.2853]], "relaxed_in": "r²SCAN", "before_relaxation": {"source": "a calculated one from the Alexandria database", "space_group": "I4/mmm", "cell": {"a": 3.308, "c": 23.317}, "sites": [["Ta", "2a", 0, 0, 0], ["Ta", "4e", 0, 0, 0.1432], ["Ta", "4e", 0, 0, 0.4285], ["Nb", "4e", 0, 0, 0.2855]]}}, "values": {"formation_energy_eV_per_atom": -0.002, "energy_above_hull_meV_per_atom": 6, "cohesive_energy_eV_per_atom": 7.52, "band_gap_eV": 0.0, "states_at_fermi_level_per_eV_per_atom": 1.29, "unenhanced_sommerfeld_coefficient_mJ_per_K2_per_mol_of_atoms": 3.04, "density_g_per_cm3": 14.35, "volume_Å3_per_atom": 18.03, "magnetic_order": "none", "formation_energy_with_spin_orbit_eV_per_atom": -0.004, "band_gap_with_spin_orbit_eV": 0.0, "states_at_fermi_level_with_spin_orbit_per_eV_per_atom": 1.31, "dimensions_of_bonding": 3, "is_polar": false, "nearest_neighbours_Å": {"Nb–Nb": 2.85, "Ta–Nb": 2.86, "Ta–Ta": 2.86}, "neighbours": {"Ta1": "14 Ta (8 at 2.86 and 6 at 3.31 Å)", "Ta2": "5 Nb (4 at 2.86 and 1 at 3.28 Å) and 9 Ta (4 at 2.87 and 5 at 3.31 Å)", "Ta3": "13 Ta (8 at 2.86 to 2.87 and 5 at 3.30 to 3.31 Å) and 1 Nb at 3.31 Å", "Nb": "8 Nb (4 at 2.85 and 4 at 3.31 Å) and 6 Ta (4 at 2.86, 1 at 3.28 and 1 at 3.31 Å)"}, "lowest_mixture_of_other_formulas": [{"formula": "Ta", "space_group": "P-42_1m", "share_of_atoms": 0.524, "formation_energy_eV_per_atom": -0.01, "lies_below_the_elements_reference": true, "structure_is_from": "the Materials Project"}, {"formula": "Ta2Nb3", "space_group": "C2/m", "share_of_atoms": 0.476, "formation_energy_eV_per_atom": -0.005, "structure_is_by_analogy": true}], "energy_above_that_mixture_meV_per_atom": 6}, "notes_on_the_results": {"notes": ["The relaxed crystal is itself among the listed phases, one from Alexandria.", "No lower state came from starting with parallel or opposed spins. The first, coarse run had moments, which died in the relaxation."]}, "run_times": {"relaxation_and_ground_state": ["The learned potential PET-MAD, first guess at the structure, which DFT may not use (7 atoms): 10 s on 4 vCPUs (AMD EPYC).", "r²SCAN single point, 17 runs: from 9 s (7 atoms, 256 k-points, light settings) to 25 s (14 atoms, 128 k-points, spin-polarised, light settings) on 4 vCPUs (AMD EPYC), summing to 4.0 min.", "r²SCAN single point (14 atoms, 196 k-points, spin-polarised, light settings): 16 s on 16 vCPUs (AMD EPYC).", "r²SCAN relaxation, 3 runs (7 atoms, 5 steps): from 8 s to 13 s (both of those: 288 k-points, spin-polarised) on 16 vCPUs (AMD EPYC), summing to 30 s.", "r²SCAN single point with band energies (7 atoms, 400 k-points, bands at 157 k-points): 18 s on 4 vCPUs (AMD EPYC).", "r²SCAN single point with density of states (7 atoms, 144 k-points, 1,152-point k-mesh for the density of states): 10 s on 4 vCPUs (AMD EPYC).", "r²SCAN+SOC single point with density of states (7 atoms, 144 k-points, 1,152-point k-mesh for the density of states): 13 s on 16 vCPUs (AMD EPYC).", "Together these used 34 vCPU-minutes."]}}